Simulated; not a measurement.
{"formula": "ScPt2Sn", "space_group": "Cmcm", "property": "optical response and colour of a metal", "method": {"name": "r²SCAN", "program": "our DFT code", "known_error": "In our tests on 21 metals, its reflectance near 633 nm missed the measured one by 4 percentage points in the median, but by 19 to 28 in copper, TiN and AuAl₂, and in an earlier test by 38 in VN."}, "notes": ["The spectrum is that of independent particles, without local fields or spin–orbit coupling. The free electrons' damping isn't calculated, but taken as 0.1 eV. The transitions between bands are smeared by 0.1 eV, and their lifetimes, which would smooth peaks and dips, are left out.", "A reflectance is a flat surface's at normal incidence, and the colour is that of its mirror reflection in daylight. They and ε are means over polarisations. The film is free-standing and has that mean ε, and the sunlight is AM1.5G. The sphere is far smaller than the wavelength, and a value for a range is a mean over photon energy. The dip is the lowest clear local minimum from 390 to 750 nm, and its place is only rough.", "The lowest plasmon is taken as the first energy at which ε₁ rises through zero with an ε₂ under 2, or under 5 if that zero is sharp. The strongest peak of energy loss can lie far higher. Over 8 eV ε₁ often grazes zero, so the plasmon can be many eV wide, and another zero could have counted. Its energy hasn't been tested against measurement."], "caution": "The crystal's structure or ground state is in some doubt; see the notes after the results.", "values": {"unscreened_plasma_energy_of_free_electrons_eV": 3.97, "least_unscreened_plasma_energy_over_polarisations_eV": 3.01, "polarisation_of_plasmon_and_onset": "along a", "lowest_plasmon_eV": 11.79, "interband_onset_eV": null, "reflectance_percent": {"450 nm": 43, "550 nm": 50, "633 nm": 48, "650 nm": 49}, "permittivity_at_633_nm": {"ε1": 1.3, "ε2": 17}, "dip_in_reflectance": {"wavelength_nm": 440, "reflectance_percent": 43}, "interband_ε2": {"0.5 eV": 54, "0.75 eV": 34, "1 eV": 29, "1.25 eV": 34, "1.5 eV": 26, "2 eV": 17, "3 eV": 13, "5 eV": 12}, "colour_CIELAB": {"L*": 76, "a*": -3, "b*": 5, "C*": 6}, "sunlight_absorbed_by_an_opaque_piece_percent": 45, "daylight_through_a_10_nm_film_percent": 27, "width_of_hyperbolic_range_eV": 0.0, "absorption_of_a_small_sphere_in_water_um2_per_um3": {"400 to 700 nm": 15, "700 to 1350 nm": 5.8}, "mean_interband_ε2_from_800_to_2500_nm": 34}, "structure": {"cell": {"a": 3.451, "b": 12.054, "c": 7.149}, "sites": [["Sc", "4c", 0, 0.0253, 0.25], ["Pt", "8f", 0, 0.3866, 0.0498], ["Sn", "4c", 0, 0.7532, 0.25]], "relaxed_in": "r²SCAN", "starting_structure": "a calculated one from the Alexandria database"}, "ground_state": {"method": "r²SCAN", "program": "our DFT code", "energy_above_hull_meV_per_atom": 34, "magnetic_order": "none"}, "repeats": [{"of": "a metal's optical spectrum", "report": ["Where the record gives no value, any figure that this repeat has for it isn't a value either.", "Optical spectrum by independent particles, in VASP with r²SCAN, on the structure that r²SCAN relaxed in our DFT code, without local fields or spin–orbit coupling. It takes from our DFT code what the highest bands add to ε₁. The free electrons' damping isn't calculated, but taken as 0.1 eV. VASP smears the transitions by 0.23 eV, against 0.1 in our DFT code, so more of the lowest ones' absorption can show at 0.5 eV. VASP's usual k-meshes left some of the spectrum's values unsettled, so they are all from a denser run.", "The free electrons' plasma energy is 3.91 eV (4.9 along a, 3.0 along b and 3.6 along c). The plasmon is given for light polarised along a, where the crystal conducts best. That polarisation's ε₁ first rises through zero at 1.89 eV, but with an ε₂ of 14 that is too damped to count as a plasmon. The lowest zero that is sharp, or has little loss, is the plasmon at 11.71 eV.", "The transitions between bands give a mean ε₂ of 51 at 0.5 eV, 30 at 1 eV, 17 at 2 eV, 13 at 3 eV and 12 at 5 eV. For light polarised along a, their ε₂ is already over 1 at 0.3 eV, the lowest energy that is looked at, so no onset is given. A clear window, in which it stays under 1 just above the plasmon, is looked for only where the plasmon lies under 5 eV.", "At 633 nm (1.96 eV) the mean ε is 0.54 + 17i, which carries no surface plasmon at this wavelength, so that the quality −ε₁/ε₂ counts as 0, and a flat surface reflects 50%, as a mean over polarisations. By axis, ε is 0.74 + 14i along a, −6.6 + 25i along b and 7.5 + 13i along c. By axis it reflects 47% along a, 62% along b and 40% along c, a contrast of 22 points.", "It reflects 44% at 450 nm, 49% at 550 nm and 50% at 650 nm. In daylight that is a lightness L* of 75, with a* = −1 (red is positive and green negative) and b* = 5 (yellow is positive and blue negative), for a chroma of 5.", "An opaque piece absorbs 45% of sunlight (AM1.5G), and a free film 10 nm thick, with its ε averaged over directions, would pass 28% of daylight.", "A sphere of it in water, far smaller than the wavelength, has a cross-section for absorption, in μm² for each μm³, of 15 from 400 to 700 nm and 5.7 from 700 to 1350 nm, as means over photon energy. It has no strong, clear peak between 0.5 and 5 eV, but rises to 47 by 5 eV. The sphere's plasmon needs ε₁ near −3.5 and a small ε₂.", "From 800 to 2500 nm the transitions between bands give a mean ε₂ of 34. Within that range their ε₂ is 51 at 0.5 eV, 36 at 0.75 eV, 30 at 1 eV, 31 at 1.25 eV and 27 at 1.5 eV.", "From 0.33 eV to 4.75 eV, ε₁ is negative for one polarisation and positive for another. But to count as hyperbolic it has to be larger in size than ε₂ in both, and no such range is 0.05 eV wide. Within that stretch it comes nearest at 0.96 eV, where ε is −17 + 32i along a, 23 + 42i along b and −1.4 + 22i along c.", "These values are from the mean of the spectra on several k-meshes, whose plasma energies are 3.9, 3.9 and 3.9 eV."]}], "notes_on_the_results": {"notes": ["The free electrons' plasma energy is 3.97 eV (4.9 along a, 3.0 along b and 3.7 along c). The plasmon is given for light polarised along a, where the crystal conducts best. That polarisation's ε₁ first rises through zero at 1.83 eV, but with an ε₂ of 13 that is too damped to count as a plasmon. The lowest zero that is sharp, or has little loss, is the plasmon at 11.79 eV.", "For light polarised along a, the ε₂ of the transitions between bands is already over 1 at 0.3 eV, the lowest energy that is looked at, so no onset is given. A clear window, in which it stays under 1 just above the plasmon, is looked for only where the plasmon lies under 5 eV.", "At 633 nm, by axis, ε is 2.3 + 14i along a, −5.5 + 25i along b and 7.1 + 12i along c. Depending on the polarisation, it reflects 45% along a, 61% along b and 39% along c, a contrast of 23 points by the unrounded values.", "The absorption of a small sphere of it in water has no strong, clear peak between 0.5 and 5 eV, but rises to 46 μm² per μm³ by 5 eV. The sphere's plasmon needs ε₁ near −3.5 and a small ε₂.", "From 0.31 eV to 3.08 eV, ε₁ is negative for one polarisation and positive for another, and that is the widest of several such stretches. But to count as hyperbolic it has to be larger in size than ε₂ in both, and no such range is 0.05 eV wide. Within that stretch it comes nearest at 0.91 eV, where ε is −20 + 32i along a, 23 + 38i along b and −5.0 + 22i along c.", "The remaining notes are on the crystal's structure and ground state.", "Another structure of this formula, one built by analogy with a form of YPt₂Sn, in space group P6_3/mmc, lies 19 meV per atom below the crystal."]}, "run_times": {"this_property": ["Our DFT code, r²SCAN single point with independent-particle optics (8 atoms, 400 k-points, 137 bands, k·p interpolation between the k-points): 1.9 min on 4 vCPUs (AMD EPYC)."]}}